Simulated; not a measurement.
{"formula": "KGdPdO3", "space_group": "C2/m", "property": "electric field gradients and quadrupole couplings", "method": {"name": "r²SCAN", "program": "dft", "known_error": "In our tests on 74 crystals, none a known magnet or with a U, 83 quadrupole couplings lay typically 10% from the measured ones, but small ones can be far off, and in four salts with nearly degenerate d orbitals Fe's Mössbauer splittings were mostly 1.6 to 3 times too large."}, "notes": ["The gradients are for atoms at rest. Vzz is the tensor's principal value of largest size. A coupling is the size of eQVzz/h, for the isotope's tabulated quadrupole moment Q (Stone, IAEA, INDC(NDS)-0833, 2021). A site's number counts its element's sites in the structure's order.", "Spin–orbit coupling is left out, which can move the gradients at and beside Gd. In our tests it moved some heavy elements' by next to nothing, and Bi's in Bi₂Se₃ by over half.", "The gradient at Gd is less sure than the known error says: in our tests on three metals, Gd's was 0.4 to 1.6 times the measured one.", "The gradients are those of the magnetic state, whose order, uneven filling of the orbitals or slight distortion can give a site a gradient or an asymmetry that the structure's symmetry forbids. Where it makes a site's atoms differ, the largest is given. An NQR line leaves out the hyperfine field of that order, which would split it.", "The remaining notes are on the crystal's structure and ground state.", "r²SCAN can choose the wrong magnetic order, or give one to a crystal that really has none."], "values": {"sites": {"K": {"Vzz_1e21_V_per_m2": -1.21, "asymmetry": 0.28, "Vzz_axis": "at 50° to its shortest bond (to O)", "isotope": "39K", "quadrupole_coupling_size_MHz": 1.77, "highest_NQR_line_MHz": 0.895}, "Gd": {"Vzz_1e21_V_per_m2": -10.9, "asymmetry": 0.64, "isotope": "155Gd", "quadrupole_coupling_size_MHz": 334, "highest_NQR_line_MHz": 178}, "Pd": {"Vzz_1e21_V_per_m2": null}, "O1": {"Vzz_1e21_V_per_m2": 13.1, "asymmetry": 0.25, "isotope": "17O", "quadrupole_coupling_size_MHz": 8.12, "highest_NQR_line_MHz": 2.41}, "O2": {"Vzz_1e21_V_per_m2": 6.99, "asymmetry": 0.05, "isotope": "17O", "quadrupole_coupling_size_MHz": 4.33, "highest_NQR_line_MHz": 1.3}, "O3": {"Vzz_1e21_V_per_m2": 9.67, "asymmetry": 0.03, "isotope": "17O", "quadrupole_coupling_size_MHz": 5.99, "highest_NQR_line_MHz": 1.8}}}, "structure": {"cell": {"a": 13.033, "b": 3.908, "c": 7.337, "beta": 104.48}, "sites": [["K", "4i", 0.1436, 0, 0.0635], ["Gd", "4i", 0.15, 0, 0.5768], ["Pd", "4i", 0.4929, 0, 0.7245], ["O", "4i", 0.0064, 0, 0.3115], ["O", "4i", 0.3293, 0, 0.6319], ["O", "4i", 0.3471, 0, 0.2268]], "relaxed_in": "r²SCAN", "starting_structure": "a measured one from the Crystallography Open Database"}, "ground_state": {"method": "r²SCAN", "program": "dft", "energy_above_hull_meV_per_atom": 6, "magnetic_order": "antiferromagnetic"}, "notes_on_the_results": {"notes": ["In 10²¹ V/m², Vzz comes out as −7.0 (asymmetry 0.28) at Pd. That isn't given as a value, since it's what is left of large parts that cancel, on which our codes have disagreed.", "The remaining notes are on the crystal's structure and ground state.", "At its size, the gap in r²SCAN is typically 20 to 40% too narrow, by our tests, and can be under half the real one."]}, "run_times": {"this_property": ["r²SCAN single point with electric field gradients (12 atoms, 225 k-points, spin-polarised): 40 s on 16 vCPUs (AMD EPYC)."]}}